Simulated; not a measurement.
{"material": "amorphous B₆₁P₂₂Ca₁₇ oxide", "nominal_atomic_percent": {"B": 23.15, "Ca": 6.45, "O": 62.05, "P": 8.35}, "how_its_cells_were_made": "The learned potential PET-MAD-S 1.6 cooled 6 melts of about 102 atoms (starting temperature 2900 to 3600 K) at 79 to 98 K/ps, with its pressure corrected to DFT's, to 45% of their starting temperature, and then to 300 K in a few ps. VASP, in r²SCAN+rVV10 without spin, then relaxed each glass's atoms and volume at 0 K. Springs kept the hot anions from pairing. So fast a quench leaves more disorder than a real glass has, and the composition may really crystallise or unmix.", "cell": "Number 3 of 6. One cell's values scatter about the glass's.", "atoms_in_the_cell": {"B": 24, "Ca": 7, "O": 63, "P": 8}, "structure": {"method": "A learned potential's quench, last relaxed in r²SCAN+rVV10 by our DFT code.", "cubic_cell_side_angstrom": 10.509, "positions_angstrom": {"B": [[1.26, 9.54, 0.89], [0.57, 7.32, 9.35], [2.49, 7.56, 5.7], [0.03, 4.97, 1.62], [2.16, 5.6, 7.23], [9.59, 8.98, 1.9], [2.39, 7.64, 0.68], [6.01, 10.47, 0.11], [8.11, 9.25, 10.4], [0.26, 8.37, 5.5], [8.76, 6.59, 1.69], [9.19, 0.81, 2.38], [8.84, 3.39, 8.53], [4.05, 5.63, 9.0], [8.44, 8.39, 5.9], [0.68, 9.83, 8.95], [8.95, 5.99, 8.88], [6.39, 2.3, 7.78], [3.86, 5.65, 1.08], [7.93, 8.25, 8.26], [0.12, 4.3, 7.05], [5.51, 1.57, 1.9], [4.05, 3.49, 2.34], [9.26, 7.19, 4.0]], "Ca": [[1.53, 1.94, 9.83], [3.99, 9.08, 3.31], [6.27, 4.49, 10.27], [2.2, 4.9, 4.05], [2.12, 0.47, 6.15], [5.57, 6.33, 5.95], [8.9, 0.63, 7.14]], "O": [[3.51, 4.69, 2.12], [0.05, 7.5, 4.51], [3.46, 2.24, 6.35], [5.51, 2.47, 4.86], [9.46, 1.82, 3.27], [9.03, 5.7, 3.99], [7.56, 5.22, 6.05], [6.48, 1.27, 2.99], [0.75, 3.25, 4.38], [5.66, 3.29, 7.17], [5.12, 10.01, 9.67], [5.83, 1.06, 7.99], [3.67, 7.65, 5.13], [5.16, 2.99, 1.79], [10.42, 3.55, 1.26], [4.21, 4.5, 5.55], [9.17, 8.72, 0.53], [7.01, 9.64, 0.53], [7.86, 3.44, 0.96], [10.3, 6.24, 8.93], [7.44, 6.43, 1.55], [3.66, 1.58, 9.25], [5.99, 5.97, 3.65], [1.42, 4.43, 7.43], [2.39, 0.38, 3.78], [8.14, 9.39, 8.98], [3.72, 10.13, 7.62], [5.15, 10.45, 4.72], [0.92, 5.41, 2.42], [9.54, 2.69, 9.67], [7.54, 8.39, 6.93], [4.25, 0.73, 2.17], [9.54, 5.74, 1.0], [1.57, 8.64, 5.85], [5.3, 5.92, 1.2], [5.73, 8.14, 2.38], [9.85, 3.29, 7.51], [3.67, 5.11, 10.25], [7.67, 2.5, 8.21], [9.7, 8.95, 6.17], [8.05, 7.02, 8.82], [10.08, 5.2, 6.15], [8.17, 7.79, 4.74], [3.24, 2.72, 3.21], [5.98, 1.21, 0.61], [8.82, 3.36, 4.95], [1.94, 6.32, 6.09], [1.92, 1.41, 1.5], [3.02, 6.07, 8.14], [9.23, 7.59, 2.57], [9.23, 1.3, 1.07], [3.22, 6.89, 1.41], [5.3, 5.71, 8.57], [1.43, 7.09, 10.37], [7.42, 0.89, 5.35], [0.49, 8.49, 8.65], [8.4, 4.72, 8.88], [0.5, 9.15, 1.91], [10.31, 1.29, 5.56], [2.54, 9.01, 0.87], [0.84, 10.24, 10.27], [8.99, 10.03, 2.66], [0.61, 0.32, 8.06]], "P": [[10.07, 2.38, 4.56], [4.44, 0.47, 8.6], [8.78, 4.9, 5.29], [6.06, 6.69, 2.34], [4.6, 3.1, 5.98], [2.86, 1.27, 2.66], [6.18, 1.01, 4.51], [9.17, 2.82, 0.67]]}}, "density": {"method": "The volume that VASP's r²SCAN+rVV10 gave after the learned potential's quench.", "known_error": "It was 4% from the measured density (root mean square) in 45 oxide glasses and dense films.", "g_per_cm3": 2.57}, "thermal_conductivity": {"method": "Calculated by the harmonic theory of Allen and Feldman, in r²SCAN+rVV10 without spin, by our plane-wave PAW DFT code. That relaxed the cell's atoms again at its volume, to 0.003 eV/Å, and found its force constants by perturbation theory, at 500 eV and Γ. They were interpolated to 4×4×4 wavevectors, with the long-ranged forces of the Born charges. A mode's diffusivity sums its couplings to the others by the heat flux, and we gave that sum's delta function a Gaussian's standard deviation of 1.7 meV, which is four spacings of the lower half of the modes. The modes have Bose–Einstein statistics, and the structure is frozen at every temperature. Anharmonicity, the long free paths of sound waves, any electrons' heat and a film's interfaces are left out.", "known_error": "It usually reads low, and it failed its check on films. For about 55 bulk oxide glasses at room temperature, it gave a median 0.8 of the measured value, and 0.65 to 1.1 for eight in ten. About a quarter of those were measured as diffusivities, which we multiplied by our own heat capacities. For 19 oxide and nitride films the median was 0.8 too, but that range was 0.5 to 1.6, and it predicted the changes between one laboratory's films no better than assuming none. In–Zn and In–Ga–Zn oxides read 0.45 to 0.75, and no oxide of Hf or Zr could be checked. Other temperatures are nearly unchecked, and the cold values can be much lower still, as Si₃N₄'s was at 100 K.", "at_300_k_w_per_m_k": 0.714, "along_x_y_and_z_at_300_k_w_per_m_k": [0.666, 0.67, 0.807], "by_temperature_w_per_m_k": {"100 K": 0.393, "150 K": 0.508, "200 K": 0.593, "250 K": 0.66, "300 K": 0.714, "400 K": 0.798, "500 K": 0.857, "600 K": 0.899}}, "dielectric_response": {"method": "Perturbation theory in r²SCAN+rVV10 by our DFT code, on a shifted 2×2×2 mesh, with the ions' part from the harmonic modes at Γ. One soft mode can dominate that part in a cell.", "known_error": "These weren't themselves checked against measurements. In 356 oxide cells both constants were a median 2% above those of a method in VASP, whose static constant erred by about 25% against measured oxides. That one was 1.6 to 1.8 times too high for five of nine films with much La or Zr, and only 0.4 to 0.6 of the four highest measured constants, those of Nb₂O₅, SrTa₂O₆, LaLuO₃ and a bismuth borate.", "electronic_dielectric_constant": 2.53, "static_dielectric_constant": 8.02, "mean_born_charges_e": {"B": 2.33, "Ca": 2.5, "O": -1.61, "P": 3.48}}, "run_times": ["r²SCAN+rVV10 relaxation, perturbation theory with a field and Allen–Feldman sums in our DFT code (102 atoms): 434 s on 16 vCPUs (AMD EPYC)."]}